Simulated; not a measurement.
{"property": "charge levels of a point defect", "host": "quartz-type GeO₂", "formula": "GeO2", "space_group": "P3_121", "defect": "P on a site of Ge", "symbol": "P_Ge", "method": "The defects' values and the gaps are calculated by DFT, and not measured. The main ones are the hybrid HSE06's, with PBE0's and r²SCAN's beside them where those were obtained. The program is the DFT code, a plane-wave PAW code, at 420 eV, with one mean-value k-point in each supercell. In every functional the cell is held at r²SCAN's lattice, and the host's sites and the distances between them are r²SCAN's. At each charge r²SCAN relaxed many starts in the small cell (sites, bonds made or broken, spins and random moves), and the best of those in the main cell. HSE06 then relaxed the best few at the charges that might be stable, with further starts where a carrier might settle on one atom. PBE0, whose gap is wider, relaxed HSE06's lowest states again. Charged cells have Kumagai and Oba's correction (Phys. Rev. B 89, 195205), by our own code, with the static permittivity. Band edges are the perfect crystal's in the same functional, a hybrid's from a coarse mesh plus r²SCAN's change to a fine one, and they aren't shifted to the measured gap. As a check of the size, r²SCAN's lowest structures were relaxed again in the large cell. There is no spin–orbit coupling, dispersion term or vibrational energy. Each run's spin is collinear and fixed. Open shells with no net spin were tried only on dangling bonds in a covalent crystal, or where some moments had turned over by themselves. Holes on separate anions were mostly tried only with parallel spins, so their net spin is undecided.", "known_error": "Against 60 measured levels of pairs, most of them in Si and none a deep one in an oxide, this method's HSE06 missed by 0.09 eV on average and by at most 0.42, so close levels or spins may be in the wrong order, and 14 of the 60 came out metastable or at or beyond a band's edge. Against 18 measured binding energies HSE06 missed by 0.21 eV on average and by at most 0.74, nearly always binding too strongly. Other functionals' values weren't checked against measurements. Levels in wide-gap oxides and nitrides are probably less sure, since they move with the share of exact exchange. The large cell moved about 95% of r²SCAN's levels and bindings by 0.09 eV or less, though it tends to move a layered host's further. Searching 61 defects again, with three times the random moves, found a lower state in HSE06 for 5 of them, by 0.2 to 0.5 eV, and at 7 of 183 stable charges.", "definitions": "Each charge has the lowest sites, shape and spin that were found for it, so a level may join states on unlike sites. Levels are thermodynamic. Stable charges, structures and unlabelled values are HSE06's. A level at or just beyond an edge is of a localised state, and may lie inside the real gap, above all where HSE06's is too narrow. Another functional's values are for the same charges, from its own valence band, and may lie outside its own gap. They're left out where no such state was obtained in it, or its lowest isn't counted. A state isn't counted if a carrier has over 30% of its weight spread on the far half of the atoms, so shallow, hydrogen-like levels are missing, and such a donor or acceptor shows as charged across the gap. Nor is one in which the host breaks down at an extreme charge, by joining its anions with more holes than the parts bring or by further atoms leaving their sites, though most that have a milder charge's shape do count, as do most pairs with v_O at +2. Such states weren't searched in full. A state's energy is its cell's less the perfect cell's, with its electrons exchanged at the valence band's top and no reservoir for its atoms. Its nearest atoms are in Å from its middle. An atom's moment is the spin in its share of the cell, which can be a neighbour's dangling bond's. A small v is a vacancy.", "notes_with_values_in_HSE06_unless_they_name_another_method": ["Some of these results are doubtful; see the notes after them."], "band_gap_eV": {"HSE06": 5.47, "PBE0": 6.21, "r2SCAN": 4.22}, "stable_charges_in_HSE06": [1, -1], "charge_transition_levels": [{"transition": "(+1/-1)", "above_valence_band_eV": {"HSE06": 5.34, "PBE0": 5.74, "r2SCAN": 4.36, "r2SCAN_in_the_large_cell": 4.37}, "below_conduction_band_in_HSE06_eV": 0.12}], "levels_of_metastable_charges_between": [{"transition": "(0/-1)", "above_valence_band_eV": {"HSE06": 4.22, "r2SCAN": 3.3}, "below_conduction_band_in_HSE06_eV": 1.24}], "states": [{"method": "HSE06", "charge": 1, "stable_for_fermi_levels_eV": [0.0, 5.34], "net_spin_μB": 0, "structure": "One P lies on a 4-fold site of Ge, with 4 O at 1.53 to 1.54 Å.", "energy_eV": {"HSE06": 3534.389}, "of_which_Kumagai_Oba_correction_eV": 0.229, "nearest_atoms": ["P 0.00 0.00 0.00", "O -0.53 1.34 0.52", "O 1.43 0.22 -0.52", "O -0.84 -0.53 -1.18", "O -0.03 -0.99 1.17"]}, {"method": "HSE06", "charge": 0, "stable_for_fermi_levels_eV": null, "net_spin_μB": 1, "structure": "One O lies between the sites, with 1 P at 1.56 Å and 1 Ge at 1.82 Å. One O lies between the sites, with 1 P at 1.48 Å, 1 Ge at 2.17 Å and 6 O at 2.40 to 2.67 Å. One P lies 0.81 Å from a 4-fold site of Ge, with 4 O at 1.48 to 1.56 Å. A 2-fold site of O is empty, 1.57 Å from the O, 3.74 Å from the O and 2.49 Å from the P. A 2-fold site of O is empty, 1.26 Å from the O, 1.27 Å from the O and 1.32 Å from the P. The two empty sites are 2.79 Å apart. Its largest moments, in μB, are 0.58 on Ge.", "energy_eV": {"HSE06": 3540.85}, "of_which_Kumagai_Oba_correction_eV": 0}, {"method": "HSE06", "charge": -1, "stable_for_fermi_levels_eV": [5.34, 5.47], "net_spin_μB": 0, "structure": "One O lies between the sites, with 1 P at 1.55 Å and 1 Ge at 1.79 Å. One O lies between the sites, with 1 P at 1.49 Å, 1 Ge at 2.06 Å and 6 O at 2.38 to 2.64 Å. One P lies 0.89 Å from a 4-fold site of Ge, with 4 O at 1.49 to 1.56 Å. A 2-fold site of O is empty, 1.72 Å from the O, 3.85 Å from the O and 2.57 Å from the P. A 2-fold site of O is empty, 1.12 Å from the O, 1.36 Å from the O and 1.29 Å from the P. The two empty sites are 2.79 Å apart.", "energy_eV": {"HSE06": 3545.074}, "of_which_Kumagai_Oba_correction_eV": 0.228, "nearest_atoms": ["O -0.08 -0.42 -0.62", "O 1.17 0.89 0.92", "P -0.15 0.22 0.79", "Ge -3.03 -0.76 -1.33", "O -1.34 1.21 0.89", "O -0.53 -0.89 1.81", "Ge 1.45 -0.63 -1.54", "Ge 2.38 1.80 2.32", "O 1.44 0.72 3.32"], "next_state_found": {"method": "HSE06", "higher_by_eV": {"HSE06": 0.43}, "net_spin_μB": 0, "structure": "One O lies between the sites, with 1 P at 1.46 Å, 6 O at 2.46 to 3.13 Å and 2 Ge at 2.74 to 3.11 Å. One P lies 0.34 Å from a 4-fold site of Ge, with 4 O at 1.46 to 1.58 Å. A 2-fold site of O is empty, 1.07 Å from the O and 1.94 Å from the P. Those two atoms are 1.46 Å apart."}}], "search": {"charges_tried": [-3, -2, -1, 0, 1], "r2SCAN_relaxations_in_the_small_cell": 288, "r2SCAN_relaxations_in_the_main_cell": 19, "HSE06_relaxations": 7}, "host_crystal": {"lattice": "relaxed in r²SCAN", "primitive_cell_Å": ["4.9865 0.0000 0.0000", "-2.4932 4.3184 0.0000", "0.0000 0.0000 5.6772"], "atoms_Å": ["Ge 2.2495 0.0000 1.8924", "Ge -1.1247 1.9481 3.7848", "Ge 1.3685 2.3703 0.0000", "O -1.2737 3.0090 2.4028", "O 0.5242 1.7109 4.2952", "O 0.7495 3.9169 0.5104", "O 3.2427 0.4015 3.2744", "O 1.2196 1.3094 1.3820", "O 3.0174 2.6075 5.1668"], "static_permittivity_in_r2SCAN_xx_yy_zz": [5.9, 5.9, 6.0], "supercells": {"small": {"atoms": 72, "nearest_image_Å": 10.3}, "main": {"atoms": 126, "nearest_image_Å": 12.4, "matrix": [[0, 1, -2], [2, -1, 0], [-3, -2, 0]], "k_point": [0.23, 0.353, -0.208]}, "large": {"atoms": 270, "nearest_image_Å": 16}}}, "notes_on_the_results": {"notes_with_values_in_HSE06_unless_they_name_another_method": ["P_Ge(-1) has more of the host's atoms off their sites than at +1, so its further carriers may be held by the rearranged host as much as by the defect.", "In HSE06 the host traps a hole by itself, 0.03 eV from the band's edge, so a further one that a defect holds no more than 0.05 eV deeper isn't counted."]}, "run_times": ["search of many r²SCAN relaxations, four at a time, in the small cell, 6 runs (72 atoms): 76 to 1,648 s each on 16 vCPUs (AMD EPYC).", "r²SCAN relaxation, in the main cell, 20 runs: 32 to 190 s each on 8 vCPUs (AMD EPYC).", "HSE06 band edges, in the primitive cell (9 atoms): 16 s on 32 vCPUs (AMD EPYC).", "r²SCAN band edges, in the primitive cell, 2 runs (9 atoms): 5 to 15 s each on 32 vCPUs (AMD EPYC).", "HSE06 relaxation, in the main cell, 8 runs: 5 to 11 s each on one H100.", "r²SCAN relaxation, in the large cell, 3 runs: 4 to 7 s each on one H100.", "PBE0 relaxation, in the main cell, 3 runs: 5 to 6 s each on one H100.", "PBE0 band edges, in the primitive cell (9 atoms): 15 s on 32 vCPUs (AMD EPYC)."]}